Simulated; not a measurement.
{"formula": "AgAlGeS4", "space_group": "I-4", "property": "quasiparticle band gap", "method": {"name": "G₀W₀ from r²SCAN with the DFT code's correction for the incomplete basis, without phonons or spin–orbit coupling, but for the values that name the coupling", "program": "The DFT code, with the basis correction from", "known_error": "In our tests on 29 compounds of Ag, G₀W₀ from r²SCAN with the basis correction and the self-energy's diagonal alone missed 16 measured band gaps by 0.2 eV on average (by 7% in the median) and by 0.4 at worst, and was too wide in 4 and too narrow in 12. It lay from 0.27 eV below to 0.70 eV above the 13 measured optical gaps, which excitons can lower, and differed from them by 9% in the median. Spin–orbit coupling was included in those tests."}, "notes": ["For the gap with spin–orbit coupling, each band edge is moved as the coupling moves it in r²SCAN.", "Excitons absorb light below this gap: by some tens of meV in a covalent semiconductor, by up to several tenths of an eV in an oxide, and by 1 to 4 eV where molecular ions or separate groups, such as NO₂⁻ or VO₄³⁻, hold them.", "Coordinates of k are in the reciprocal axes of the conventional cell."], "values": {"band_gap_eV": 3.88, "gap_type": "indirect", "valence_top_at": "near k = (0.64, 0.05, 0)", "conduction_bottom_at": "Γ", "least_direct_gap_eV": 4.1, "least_direct_gap_at": "Γ", "numerical_error_eV": 0.25, "quasiparticle_weight_at_valence_top": 0.77, "quasiparticle_weight_at_conduction_bottom": 0.8, "gap_between_the_same_states_in_r²SCAN_eV": 2.61, "gap_between_the_same_states_with_bare_exchange_eV": 10.3, "band_gap_with_spin_orbit_eV": 3.86, "least_direct_gap_with_spin_orbit_eV": 4.09}, "structure": {"cell": {"a": 5.74, "c": 9.655}, "sites": [["Ag", "2a", 0, 0, 0], ["Al", "2b", 0, 0, 0.5], ["Ge", "2c", 0, 0.5, 0.25], ["S", "8g", 0.2149, 0.2435, 0.3668]], "relaxed_in": "r²SCAN", "starting_structure": "a calculated one from the Alexandria database"}, "ground_state": {"method": "r²SCAN", "program": "dft", "energy_above_hull_meV_per_atom": 8, "band_gap_eV": 2.59, "magnetic_order": "none"}, "notes_on_the_results": {"notes": ["In r²SCAN the conduction-band bottom lies elsewhere, at the zone-boundary point k = (0.5, 0.5, 0). G₀W₀ puts the band there 0.16 eV above its own bottom.", "On 32 k-points, with the screening and the empty bands cut off at 100 eV, G₀W₀'s gap is an unconverged 3.63 eV between the final edge states. Extrapolating the mesh, from 16 and 32 points, changes that by +0.02 eV. The DFT code's own correction for the incomplete basis, taken from two further runs on that finer mesh, one without it and one with it and with the program's own choice of bands and screening cutoff, changes it by +0.23 eV. An edge lies between the mesh's points, where the correction is interpolated. The numerical error is about ±0.25 eV, mostly from the basis. The basis's share of that error isn't measured for this crystal, but is taken as 40% of the correction, and at least 0.25 eV.", "The compact d levels of Ag converge very slowly with the basis in GW, so where they form a band edge, the gap rests on the DFT code's correction for that basis, and may be off by a few tenths of an eV.", "As is usual, this G₀W₀ takes only the self-energy's diagonal, and linearises the quasiparticle equation. The weights Z are from the runs without the basis correction.", "The DFT code gives the quasiparticle levels and their correction for the basis, and our own scripts extrapolate them in k-points and interpolate them onto a denser mesh of k-points."]}, "run_times": {"this_property": ["G₀W₀@r²SCAN quasiparticle energies with their ground state, 2 runs (7 atoms, 391 bands, 100 eV screening cutoff): 17 s (16 k-points) and 48 s (32 k-points) on 4 vCPUs (Intel Xeon).", "r²SCAN single point with band energies, 2 runs (7 atoms, 4×4×4 k-mesh): 7 s (bands at 2 k-points) and 9 s (bands at 6 k-points) on 4 vCPUs (Intel Xeon).", "G₀W₀@r²SCAN quasiparticle energies without the basis correction, with their ground state (7 atoms, 32 k-points, 391 bands, 100 eV screening cutoff): 56 s on 4 vCPUs (Intel Xeon).", "G₀W₀@r²SCAN quasiparticle energies with the basis correction, with their ground state (7 atoms, 32 k-points, 240 bands, 101 eV screening cutoff): 57 s on 4 vCPUs (Intel Xeon).", "r²SCAN+SOC single point with band energies (7 atoms, 4×4×4 k-mesh, with a search for the band edges over many further k-points): 15 s on 16 vCPUs (Intel Xeon).", "Together these used 17 vCPU-minutes."]}}